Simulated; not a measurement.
{"material": "amorphous Hf₀.₈La₀.₂O₁.₉ on GaN", "family": "amorphous insulators on GaN and silicon carbide", "design": {"channel": "GaN", "host": "Hf", "guest": "La", "share": 0.2, "nitrogen": 0}, "what": "one periodic stack of amorphous Hf₀.₈La₀.₂O₁.₉ and GaN(0001), with two interfaces", "formula": "Ga120Hf32La8H18N120O85", "method": "Quenched from the melt with the learned potential PET-MAD, and partly relaxed in r²SCAN with the channel's inner planes held. The barriers use this stack's line-up, HSE06 edges for the channel, and dielectric-dependent PBE0 edges for the vibrating glass. The channel is two mirrored halves, whose backs are capped with hydrogen and face each other across a gap.", "check_against_measurements": {"summary": "Barriers for holes were compared with 18 photoemission values from three groups, mostly of simple oxides on GaN. A change of insulator within one group's values was 0.63 eV off, against 1.03 eV for predicting no change, but among the metal oxides alone it was hardly better than predicting no change. Barriers for electrons failed the same check (1.6 eV off, no better than no change), and oxynitrides, the interface's own dipole and the other properties are unchecked.", "properties": {"barrier for holes": {"bar": "missed, with an error in a change of 0.63 eV, where 0.5 was allowed and predicting no change gives 1.03", "least_change_taken_as_resolved": "0.65 eV"}}, "failed": {"barrier for electrons": "an error in a change of 1.63 eV, against a bar of 0.50 and 1.60 for predicting no change"}}, "known_limit": "Against 12 measured cases on GaN and SiC, ten of this method's conduction edges were within about 0.8 eV, as often high as low. MgO's was about 3 eV too low, and that of an oxide of Al and Ti 1.5 eV too high. So a change in the barrier for electrons between insulators was no better than predicting none.", "caveats": ["By our own rule, a cell is partly crystallised if its cations' strongest Bragg peak is over half a perfect crystal's. Glassy ones have 0.15 to 0.4 of it, and some lie between.", "The hybrid's gaps of these glasses can miss those of real films by about 2 eV either way. Silica's is 9.9 eV against a measured 8.9 (Afanas'ev and Stesmans, 2000), and MgO's barriers on GaN are 2.3 eV for holes and 0.1 for electrons, against a measured 1.2 and 2.8 (Supardan and colleagues, 2019)."], "against_photoemission": "This very pair wasn't compared. In the check's HfO₂ on GaN, the barrier for holes is 0.31 eV above the median of 2 series of measurements (whose values span 1.3 eV). This design may miss by another amount.", "quench_ps": 13.8, "partly_crystallised": false, "strongest_bragg_peak_of_the_cations": 0.257, "barriers_ev": {"electrons": 1.611, "holes": 1.459}, "r2scan_gap_at_one_k_point_ev": 2.409, "largest_force_left_ev_angstrom": 0.158, "structure_from_learned_potential": {"lattice_angstrom": [[9.567, 5.524, 0.0], [-9.567, 5.524, 0.0], [0.0, 0.0, 46.705]], "sites_fractional": [["Ga", 0.0027, 0.502, 0.6009], ["Ga", 0.1632, 0.8319, 0.6046], ["Ga", 0.9973, 0.0002, 0.6023], ["Ga", 0.1661, 0.334, 0.6003], ["Ga", 0.3326, 0.6712, 0.5994], ["Ga", 0.3334, 0.1656, 0.6], ["Ga", 0.4971, 0.4966, 0.598], ["Ga", 0.6634, 0.8239, 0.601], ["Ga", 0.5017, 0.9986, 0.601], ["Ga", 0.6673, 0.3381, 0.5995], ["Ga", 0.8349, 0.6665, 0.6029], ["Ga", 0.8341, 0.1707, 0.6013], ["N", 0.1656, 0.6701, 0.5874], ["N", 0.3311, 0.9951, 0.5882], ["N", 0.1659, 0.1666, 0.5878], ["N", 0.3309, 0.5022, 0.5864], ["N", 0.5019, 0.8341, 0.5869], ["N", 0.4974, 0.3303, 0.5856], ["N", 0.6684, 0.661, 0.5866], ["N", 0.83, 1.0, 0.5883], ["N", 0.6668, 0.1682, 0.5875], ["N", 0.8365, 0.502, 0.5873], ["N", 0.9995, 0.8343, 0.5886], ["N", 0.9999, 0.3345, 0.5869], ["Ga", 0.1662, 0.6678, 0.5454], ["Ga", 0.3324, 0.9983, 0.5459], ["Ga", 0.1663, 0.1664, 0.5455], ["Ga", 0.3327, 0.5003, 0.5447], ["Ga", 0.5007, 0.8338, 0.5451], ["Ga", 0.4995, 0.3325, 0.5443], ["Ga", 0.6679, 0.6663, 0.545], ["Ga", 0.8331, 0.0001, 0.5459], ["Ga", 0.6668, 0.1667, 0.5454], ["Ga", 0.8341, 0.501, 0.5454], ["Ga", 0.0002, 0.8333, 0.5463], ["Ga", 0.9998, 0.3336, 0.5451], ["N", 0.0, 0.5, 0.5314], ["N", 0.1667, 0.8333, 0.5314], ["N", 0.0, 0.0, 0.5314], ["N", 0.1667, 0.3333, 0.5314], ["N", 0.3333, 0.6667, 0.5314], ["N", 0.3333, 0.1667, 0.5314], ["N", 0.5, 0.5, 0.5314], ["N", 0.6667, 0.8333, 0.5314], ["N", 0.5, 0.0, 0.5314], ["N", 0.6667, 0.3333, 0.5314], ["N", 0.8333, 0.6667, 0.5314], ["N", 0.8333, 0.1667, 0.5314], ["Ga", 0.0, 0.5, 0.4895], ["Ga", 0.1667, 0.8333, 0.4895], ["Ga", 0.0, 0.0, 0.4895], ["Ga", 0.1667, 0.3333, 0.4895], ["Ga", 0.3333, 0.6667, 0.4895], ["Ga", 0.3333, 0.1667, 0.4895], ["Ga", 0.5, 0.5, 0.4895], ["Ga", 0.6667, 0.8333, 0.4895], ["Ga", 0.5, 0.0, 0.4895], ["Ga", 0.6667, 0.3333, 0.4895], ["Ga", 0.8333, 0.6667, 0.4895], ["Ga", 0.8333, 0.1667, 0.4895], ["N", 0.1667, 0.6667, 0.4758], ["N", 0.3333, 1.0, 0.4758], ["N", 0.1667, 0.1667, 0.4758], ["N", 0.3333, 0.5, 0.4758], ["N", 0.5, 0.8333, 0.4758], ["N", 0.5, 0.3333, 0.4758], ["N", 0.6667, 0.6667, 0.4758], ["N", 0.8333, 1.0, 0.4758], ["N", 0.6667, 0.1667, 0.4758], ["N", 0.8333, 0.5, 0.4758], ["N", 0.0, 0.8333, 0.4758], ["N", 1.0, 0.3333, 0.4758], ["Ga", 0.1667, 0.6667, 0.4339], ["Ga", 0.3333, 1.0, 0.4339], ["Ga", 0.1667, 0.1667, 0.4339], ["Ga", 0.3333, 0.5, 0.4339], ["Ga", 0.5, 0.8333, 0.4339], ["Ga", 0.5, 0.3333, 0.4339], ["Ga", 0.6667, 0.6667, 0.4339], ["Ga", 0.8333, 1.0, 0.4339], ["Ga", 0.6667, 0.1667, 0.4339], ["Ga", 0.8333, 0.5, 0.4339], ["Ga", 0.0, 0.8333, 0.4339], ["Ga", 1.0, 0.3333, 0.4339], ["N", 0.0, 0.5, 0.4202], ["N", 0.1667, 0.8333, 0.4202], ["N", 0.0, 0.0, 0.4202], ["N", 0.1667, 0.3333, 0.4202], ["N", 0.3333, 0.6667, 0.4202], ["N", 0.3333, 0.1667, 0.4202], ["N", 0.5, 0.5, 0.4202], ["N", 0.6667, 0.8333, 0.4202], ["N", 0.5, 0.0, 0.4202], ["N", 0.6667, 0.3333, 0.4202], ["N", 0.8333, 0.6667, 0.4202], ["N", 0.8333, 0.1667, 0.4202], ["Ga", 0.0, 0.5, 0.3783], ["Ga", 0.1667, 0.8333, 0.3783], ["Ga", 0.0, 0.0, 0.3783], ["Ga", 0.1667, 0.3333, 0.3783], ["Ga", 0.3333, 0.6667, 0.3783], ["Ga", 0.3333, 0.1667, 0.3783], ["Ga", 0.5, 0.5, 0.3783], ["Ga", 0.6667, 0.8333, 0.3783], ["Ga", 0.5, 0.0, 0.3783], ["Ga", 0.6667, 0.3333, 0.3783], ["Ga", 0.8333, 0.6667, 0.3783], ["Ga", 0.8333, 0.1667, 0.3783], ["N", 0.1667, 0.6667, 0.3646], ["N", 0.3333, 1.0, 0.3646], ["N", 0.1667, 0.1667, 0.3646], ["N", 0.3333, 0.5, 0.3646], ["N", 0.5, 0.8333, 0.3646], ["N", 0.5, 0.3333, 0.3646], ["N", 0.6667, 0.6667, 0.3646], ["N", 0.8333, 1.0, 0.3646], ["N", 0.6667, 0.1667, 0.3646], ["N", 0.8333, 0.5, 0.3646], ["N", 0.0, 0.8333, 0.3646], ["N", 1.0, 0.3333, 0.3646], ["H", 0.3333, 1.0, 0.3428], ["H", 0.1667, 0.1667, 0.3428], ["H", 0.3333, 0.5, 0.3428], ["H", 0.5, 0.8333, 0.3428], ["H", 0.6667, 0.6667, 0.3428], ["H", 0.6667, 0.1667, 0.3428], ["H", 0.8333, 0.5, 0.3428], ["H", 0.0, 0.8333, 0.3428], ["H", 1.0, 0.3333, 0.3428], ["Ga", 0.9931, 0.4902, 0.0005], ["Ga", 0.1631, 0.8259, 0.9991], ["Ga", 0.9943, 0.9901, 0.0001], ["Ga", 0.1621, 0.327, 0.9981], ["Ga", 0.3318, 0.6663, 1.0], ["Ga", 0.3355, 0.1656, 0.995], ["Ga", 0.4925, 0.5, 0.0006], ["Ga", 0.6618, 0.8297, 0.9988], ["Ga", 0.4963, 0.9971, 0.0022], ["Ga", 0.6649, 0.33, 0.0], ["Ga", 0.8326, 0.661, 0.0019], ["Ga", 0.8334, 0.16, 0.0011], ["N", 0.1623, 0.6589, 0.0136], ["N", 0.3271, 0.9983, 0.0126], ["N", 0.1655, 0.1613, 0.011], ["N", 0.3246, 0.4947, 0.0136], ["N", 0.4987, 0.8297, 0.0145], ["N", 0.4977, 0.3322, 0.0124], ["N", 0.6639, 0.6641, 0.013], ["N", 0.829, 0.9922, 0.0139], ["N", 0.6669, 0.1649, 0.0138], ["N", 0.8291, 0.494, 0.0147], ["N", 0.9989, 0.8289, 0.0143], ["N", 0.9997, 0.3279, 0.0139], ["Ga", 0.1663, 0.6658, 0.0553], ["Ga", 0.3316, 0.0003, 0.0548], ["Ga", 0.1674, 0.1664, 0.0542], ["Ga", 0.3316, 0.4992, 0.0554], ["Ga", 0.5002, 0.8325, 0.0559], ["Ga", 0.4993, 0.3326, 0.0548], ["Ga", 0.6662, 0.6668, 0.0553], ["Ga", 0.8326, 0.9986, 0.0556], ["Ga", 0.6672, 0.167, 0.0557], ["Ga", 0.8328, 0.499, 0.0561], ["Ga", 0.0006, 0.8332, 0.0558], ["Ga", 0.0009, 0.3331, 0.0556], ["N", 0.0, 0.5, 0.0693], ["N", 0.1667, 0.8333, 0.0693], ["N", 0.0, 0.0, 0.0693], ["N", 0.1667, 0.3333, 0.0693], ["N", 0.3333, 0.6667, 0.0693], ["N", 0.3333, 0.1667, 0.0693], ["N", 0.5, 0.5, 0.0693], ["N", 0.6667, 0.8333, 0.0693], ["N", 0.5, 0.0, 0.0693], ["N", 0.6667, 0.3333, 0.0693], ["N", 0.8333, 0.6667, 0.0693], ["N", 0.8333, 0.1667, 0.0693], ["Ga", 0.0, 0.5, 0.1112], ["Ga", 0.1667, 0.8333, 0.1112], ["Ga", 0.0, 0.0, 0.1112], ["Ga", 0.1667, 0.3333, 0.1112], ["Ga", 0.3333, 0.6667, 0.1112], ["Ga", 0.3333, 0.1667, 0.1112], ["Ga", 0.5, 0.5, 0.1112], ["Ga", 0.6667, 0.8333, 0.1112], ["Ga", 0.5, 0.0, 0.1112], ["Ga", 0.6667, 0.3333, 0.1112], ["Ga", 0.8333, 0.6667, 0.1112], ["Ga", 0.8333, 0.1667, 0.1112], ["N", 0.1667, 0.6667, 0.1249], ["N", 0.3333, 1.0, 0.1249], ["N", 0.1667, 0.1667, 0.1249], ["N", 0.3333, 0.5, 0.1249], ["N", 0.5, 0.8333, 0.1249], ["N", 0.5, 0.3333, 0.1249], ["N", 0.6667, 0.6667, 0.1249], ["N", 0.8333, 1.0, 0.1249], ["N", 0.6667, 0.1667, 0.1249], ["N", 0.8333, 0.5, 0.1249], ["N", 0.0, 0.8333, 0.1249], ["N", 1.0, 0.3333, 0.1249], ["Ga", 0.1667, 0.6667, 0.1668], ["Ga", 0.3333, 1.0, 0.1668], ["Ga", 0.1667, 0.1667, 0.1668], ["Ga", 0.3333, 0.5, 0.1668], ["Ga", 0.5, 0.8333, 0.1668], ["Ga", 0.5, 0.3333, 0.1668], ["Ga", 0.6667, 0.6667, 0.1668], ["Ga", 0.8333, 1.0, 0.1668], ["Ga", 0.6667, 0.1667, 0.1668], ["Ga", 0.8333, 0.5, 0.1668], ["Ga", 0.0, 0.8333, 0.1668], ["Ga", 1.0, 0.3333, 0.1668], ["N", 0.0, 0.5, 0.1805], ["N", 0.1667, 0.8333, 0.1805], ["N", 0.0, 0.0, 0.1805], ["N", 0.1667, 0.3333, 0.1805], ["N", 0.3333, 0.6667, 0.1805], ["N", 0.3333, 0.1667, 0.1805], ["N", 0.5, 0.5, 0.1805], ["N", 0.6667, 0.8333, 0.1805], ["N", 0.5, 0.0, 0.1805], ["N", 0.6667, 0.3333, 0.1805], ["N", 0.8333, 0.6667, 0.1805], ["N", 0.8333, 0.1667, 0.1805], ["Ga", 0.0, 0.5, 0.2224], ["Ga", 0.1667, 0.8333, 0.2224], ["Ga", 0.0, 0.0, 0.2224], ["Ga", 0.1667, 0.3333, 0.2224], ["Ga", 0.3333, 0.6667, 0.2224], ["Ga", 0.3333, 0.1667, 0.2224], ["Ga", 0.5, 0.5, 0.2224], ["Ga", 0.6667, 0.8333, 0.2224], ["Ga", 0.5, 0.0, 0.2224], ["Ga", 0.6667, 0.3333, 0.2224], ["Ga", 0.8333, 0.6667, 0.2224], ["Ga", 0.8333, 0.1667, 0.2224], ["N", 0.1667, 0.6667, 0.2361], ["N", 0.3333, 1.0, 0.2361], ["N", 0.1667, 0.1667, 0.2361], ["N", 0.3333, 0.5, 0.2361], ["N", 0.5, 0.8333, 0.2361], ["N", 0.5, 0.3333, 0.2361], ["N", 0.6667, 0.6667, 0.2361], ["N", 0.8333, 1.0, 0.2361], ["N", 0.6667, 0.1667, 0.2361], ["N", 0.8333, 0.5, 0.2361], ["N", 0.0, 0.8333, 0.2361], ["N", 1.0, 0.3333, 0.2361], ["H", 0.3333, 1.0, 0.258], ["H", 0.1667, 0.1667, 0.258], ["H", 0.3333, 0.5, 0.258], ["H", 0.5, 0.8333, 0.258], ["H", 0.6667, 0.6667, 0.258], ["H", 0.6667, 0.1667, 0.258], ["H", 0.8333, 0.5, 0.258], ["H", 0.0, 0.8333, 0.258], ["H", 1.0, 0.3333, 0.258], ["O", 0.8602, 0.4378, 0.9078], ["Hf", 0.5067, 0.869, 0.9366], ["La", 0.1577, 0.6864, 0.7537], ["O", 0.121, 0.0768, 0.9044], ["Hf", 0.3463, 0.4136, 0.8684], ["O", 0.1776, 0.912, 0.8648], ["O", 0.6759, 0.9439, 0.7529], ["O", 0.6251, 0.2243, 0.7999], ["O", 0.1477, 0.8174, 0.6451], ["O", 0.4656, 0.4736, 0.637], ["O", 0.1429, 0.7477, 0.8117], ["O", 0.3142, 0.0634, 0.8042], ["O", 0.1955, 0.4389, 0.8886], ["Hf", 0.3281, 0.9156, 0.8287], ["Hf", 0.4778, 0.245, 0.8256], ["O", 0.6278, 0.8989, 0.8609], ["Hf", 0.006, 0.3414, 0.6662], ["O", 0.154, 0.2135, 0.804], ["Hf", 0.5781, 0.5208, 0.7689], ["La", 0.5261, 0.7284, 0.8286], ["O", 0.4458, 0.3707, 0.7987], ["Hf", 0.9962, 0.6324, 0.9376], ["O", 0.0772, 0.5929, 0.8673], ["O", 0.012, 0.3571, 0.8381], ["O", 0.1795, 0.5304, 0.7854], ["O", 0.3645, 0.4264, 0.748], ["O", 0.3253, 0.7381, 0.8467], ["Hf", 0.6968, 0.5135, 0.8781], ["O", 0.4726, 0.9131, 0.8015], ["O", 0.457, 0.0809, 0.8519], ["Hf", 0.1362, 0.5638, 0.8263], ["Hf", 0.1503, 0.0379, 0.7798], ["Hf", 0.4347, 0.1964, 0.7252], ["O", 0.6726, 0.5911, 0.9165], ["O", 0.6494, 0.3482, 0.6385], ["O", 0.9407, 0.4543, 0.9619], ["O", 0.3246, 0.2726, 0.6952], ["O", 0.9997, 0.9241, 0.8194], ["O", 0.924, 0.5122, 0.8152], ["Hf", 0.0215, 0.1307, 0.9339], ["Hf", 0.2144, 0.3367, 0.7183], ["Hf", 0.5158, 0.1743, 0.6586], ["O", 0.5833, 0.9053, 0.6949], ["O", 0.4641, 0.5021, 0.9611], ["O", 0.3574, 0.7355, 0.7289], ["Hf", 0.268, 0.7041, 0.8897], ["La", 0.3509, 0.0923, 0.8967], ["Hf", 0.8943, 0.1065, 0.7391], ["O", 0.6463, 0.6594, 0.7359], ["O", 0.9375, 0.2302, 0.9107], ["O", 0.1661, 0.3553, 0.6402], ["O", 0.8255, 0.5923, 0.6991], ["O", 0.3742, 0.052, 0.691], ["O", 0.4885, 0.9844, 0.9639], ["O", 0.5494, 0.5471, 0.861], ["O", 0.5677, 0.3262, 0.9003], ["La", 0.7786, 0.9726, 0.6659], ["La", 0.3494, 0.8296, 0.6805], ["O", 0.8422, 0.6582, 0.9622], ["O", 0.8568, 0.1655, 0.9619], ["Hf", 0.3009, 0.5069, 0.9342], ["O", 0.845, 0.652, 0.643], ["O", 0.2356, 0.1198, 0.7424], ["O", 0.3597, 0.8841, 0.9094], ["O", 0.6714, 0.3804, 0.8444], ["La", 0.1582, 0.0351, 0.6731], ["O", 0.9641, 0.9679, 0.9603], ["Hf", 0.9927, 0.395, 0.8828], ["La", 0.887, 0.7626, 0.7358], ["Hf", 0.8004, 0.3072, 0.8255], ["Hf", 0.6094, 0.0635, 0.7741], ["O", 0.2988, 0.4934, 0.8316], ["O", 0.0176, 0.508, 0.6411], ["O", 0.9961, 0.0075, 0.6417], ["O", 0.0843, 0.2798, 0.7518], ["O", 0.9566, 0.769, 0.9105], ["O", 0.5169, 0.011, 0.6416], ["Hf", 0.9342, 0.7118, 0.8137], ["La", 0.6335, 0.527, 0.6722], ["O", 0.1991, 0.4703, 0.6908], ["O", 0.806, 0.1375, 0.8039], ["O", 0.7865, 0.2189, 0.7417], ["O", 0.4749, 0.6155, 0.7852], ["O", 0.6591, 0.79, 0.639], ["O", 0.3738, 0.3932, 0.9117], ["Hf", 0.9566, 0.0931, 0.8157], ["O", 0.1327, 0.7771, 0.9614], ["O", 0.8706, 0.9439, 0.713], ["O", 0.4749, 0.0691, 0.7475], ["O", 0.7954, 0.2312, 0.8656], ["O", 0.0646, 0.836, 0.7696], ["O", 0.9202, 0.5485, 0.7489], ["O", 0.0035, 0.2047, 0.6981], ["O", 0.3586, 0.6782, 0.9606], ["Hf", 0.3454, 0.5285, 0.6584], ["O", 0.141, 0.5798, 0.9215], ["O", 0.6075, 0.2916, 0.6951], ["O", 0.8521, 0.1932, 0.6417], ["O", 0.8455, 0.9426, 0.9086], ["O", 0.4207, 0.6789, 0.9071], ["O", 0.3431, 0.1529, 0.6398], ["Hf", 0.2755, 0.416, 0.7876], ["O", 0.3671, 0.201, 0.9554], ["Hf", 0.5502, 0.773, 0.7259], ["Hf", 0.9829, 0.6344, 0.6689], ["Hf", 0.7883, 0.2686, 0.9377], ["O", 0.9487, 0.0175, 0.7723], ["O", 0.6586, 0.0629, 0.9174], ["Hf", 0.7969, 0.7779, 0.9361], ["O", 0.1562, 0.319, 0.9561], ["O", 0.6016, 0.3753, 0.7447], ["O", 0.7668, 0.6457, 0.7883], ["O", 0.1112, 0.7627, 0.7008], ["O", 0.3354, 0.6802, 0.6396], ["O", 0.9253, 0.432, 0.6916], ["O", 0.8577, 0.6971, 0.8549], ["Hf", 0.7679, 0.0472, 0.8828], ["Hf", 0.5214, 0.381, 0.9384], ["O", 0.9328, 0.049, 0.8578], ["Hf", 0.0011, 0.9063, 0.8757], ["Hf", 0.7897, 0.3935, 0.7248], ["O", 0.3409, 0.2435, 0.8563], ["O", 0.4856, 0.6202, 0.6896], ["O", 0.6575, 0.824, 0.9575], ["O", 0.6582, 0.3213, 0.9591]]}, "structure_after_r2scan": {"lattice_angstrom": [[9.567, 5.524, 0.0], [-9.567, 5.524, 0.0], [0.0, 0.0, 46.705]], "sites_fractional": [["Ga", 0.0028, 0.5014, 0.6004], ["Ga", 0.1647, 0.8309, 0.6046], ["Ga", 0.998, 0.9986, 0.6036], ["Ga", 0.1642, 0.3313, 0.5993], ["Ga", 0.3351, 0.6742, 0.5993], ["Ga", 0.3341, 0.165, 0.601], ["Ga", 0.4988, 0.4964, 0.5971], ["Ga", 0.666, 0.8248, 0.6022], ["Ga", 0.5036, 0.9987, 0.6021], ["Ga", 0.6675, 0.337, 0.5999], ["Ga", 0.836, 0.6659, 0.6025], ["Ga", 0.8338, 0.1682, 0.602], ["N", 0.167, 0.6697, 0.5872], ["N", 0.3333, 0.9953, 0.5887], ["N", 0.1663, 0.1645, 0.5881], ["N", 0.3309, 0.5024, 0.5865], ["N", 0.5053, 0.8358, 0.5872], ["N", 0.4976, 0.3289, 0.5856], ["N", 0.6698, 0.6628, 0.5867], ["N", 0.832, 0.9992, 0.5887], ["N", 0.6676, 0.1676, 0.5879], ["N", 0.8361, 0.501, 0.5871], ["N", 0.001, 0.8342, 0.5887], ["N", 0.9985, 0.3326, 0.5868], ["Ga", 0.1665, 0.6679, 0.5454], ["Ga", 0.3329, 0.9983, 0.5462], ["Ga", 0.1664, 0.1656, 0.5457], ["Ga", 0.3325, 0.5006, 0.5447], ["Ga", 0.5016, 0.8345, 0.5453], ["Ga", 0.4995, 0.3319, 0.5445], ["Ga", 0.6684, 0.6671, 0.5451], ["Ga", 0.8334, 1.0, 0.5463], ["Ga", 0.6668, 0.1665, 0.5457], ["Ga", 0.8337, 0.5007, 0.5454], ["Ga", 0.0005, 0.8336, 0.5464], ["Ga", 0.9991, 0.3331, 0.5451], ["N", 0.0, 0.5, 0.5314], ["N", 0.1667, 0.8333, 0.5314], ["N", 0.0, 0.0, 0.5314], ["N", 0.1667, 0.3333, 0.5314], ["N", 0.3333, 0.6667, 0.5314], ["N", 0.3333, 0.1667, 0.5314], ["N", 0.5, 0.5, 0.5314], ["N", 0.6667, 0.8333, 0.5314], ["N", 0.5, 0.0, 0.5314], ["N", 0.6667, 0.3333, 0.5314], ["N", 0.8333, 0.6667, 0.5314], ["N", 0.8333, 0.1667, 0.5314], ["Ga", 0.0, 0.5, 0.4895], ["Ga", 0.1667, 0.8333, 0.4895], ["Ga", 0.0, 0.0, 0.4895], ["Ga", 0.1667, 0.3333, 0.4895], ["Ga", 0.3333, 0.6667, 0.4895], ["Ga", 0.3333, 0.1667, 0.4895], ["Ga", 0.5, 0.5, 0.4895], ["Ga", 0.6667, 0.8333, 0.4895], ["Ga", 0.5, 0.0, 0.4895], ["Ga", 0.6667, 0.3333, 0.4895], ["Ga", 0.8333, 0.6667, 0.4895], ["Ga", 0.8333, 0.1667, 0.4895], ["N", 0.1667, 0.6667, 0.4758], ["N", 0.3333, 1.0, 0.4758], ["N", 0.1667, 0.1667, 0.4758], ["N", 0.3333, 0.5, 0.4758], ["N", 0.5, 0.8333, 0.4758], ["N", 0.5, 0.3333, 0.4758], ["N", 0.6667, 0.6667, 0.4758], ["N", 0.8333, 1.0, 0.4758], ["N", 0.6667, 0.1667, 0.4758], ["N", 0.8333, 0.5, 0.4758], ["N", 0.0, 0.8333, 0.4758], ["N", 1.0, 0.3333, 0.4758], ["Ga", 0.1667, 0.6667, 0.4339], ["Ga", 0.3333, 1.0, 0.4339], ["Ga", 0.1667, 0.1667, 0.4339], ["Ga", 0.3333, 0.5, 0.4339], ["Ga", 0.5, 0.8333, 0.4339], ["Ga", 0.5, 0.3333, 0.4339], ["Ga", 0.6667, 0.6667, 0.4339], ["Ga", 0.8333, 1.0, 0.4339], ["Ga", 0.6667, 0.1667, 0.4339], ["Ga", 0.8333, 0.5, 0.4339], ["Ga", 0.0, 0.8333, 0.4339], ["Ga", 1.0, 0.3333, 0.4339], ["N", 0.0, 0.5, 0.4202], ["N", 0.1667, 0.8333, 0.4202], ["N", 0.0, 0.0, 0.4202], ["N", 0.1667, 0.3333, 0.4202], ["N", 0.3333, 0.6667, 0.4202], ["N", 0.3333, 0.1667, 0.4202], ["N", 0.5, 0.5, 0.4202], ["N", 0.6667, 0.8333, 0.4202], ["N", 0.5, 0.0, 0.4202], ["N", 0.6667, 0.3333, 0.4202], ["N", 0.8333, 0.6667, 0.4202], ["N", 0.8333, 0.1667, 0.4202], ["Ga", 0.0, 0.5, 0.3783], ["Ga", 0.1667, 0.8333, 0.3783], ["Ga", 0.0, 0.0, 0.3783], ["Ga", 0.1667, 0.3333, 0.3783], ["Ga", 0.3333, 0.6667, 0.3783], ["Ga", 0.3333, 0.1667, 0.3783], ["Ga", 0.5, 0.5, 0.3783], ["Ga", 0.6667, 0.8333, 0.3783], ["Ga", 0.5, 0.0, 0.3783], ["Ga", 0.6667, 0.3333, 0.3783], ["Ga", 0.8333, 0.6667, 0.3783], ["Ga", 0.8333, 0.1667, 0.3783], ["N", 0.1667, 0.6667, 0.3646], ["N", 0.3333, 1.0, 0.3646], ["N", 0.1667, 0.1667, 0.3646], ["N", 0.3333, 0.5, 0.3646], ["N", 0.5, 0.8333, 0.3646], ["N", 0.5, 0.3333, 0.3646], ["N", 0.6667, 0.6667, 0.3646], ["N", 0.8333, 1.0, 0.3646], ["N", 0.6667, 0.1667, 0.3646], ["N", 0.8333, 0.5, 0.3646], ["N", 0.0, 0.8333, 0.3646], ["N", 1.0, 0.3333, 0.3646], ["H", 0.3333, 1.0, 0.3428], ["H", 0.1667, 0.1667, 0.3428], ["H", 0.3333, 0.5, 0.3428], ["H", 0.5, 0.8333, 0.3428], ["H", 0.6667, 0.6667, 0.3428], ["H", 0.6667, 0.1667, 0.3428], ["H", 0.8333, 0.5, 0.3428], ["H", 0.0, 0.8333, 0.3428], ["H", 1.0, 0.3333, 0.3428], ["Ga", 0.9959, 0.4948, 0.0003], ["Ga", 0.1655, 0.8305, 0.9988], ["Ga", 0.9984, 0.997, 0.9995], ["Ga", 0.1646, 0.3326, 0.9972], ["Ga", 0.3346, 0.6713, 0.9995], ["Ga", 0.3393, 0.172, 0.9944], ["Ga", 0.4946, 0.5053, 0.0007], ["Ga", 0.6652, 0.8344, 0.9983], ["Ga", 0.5004, 0.0023, 0.0023], ["Ga", 0.6678, 0.335, 0.0003], ["Ga", 0.8351, 0.6666, 0.0018], ["Ga", 0.8343, 0.1652, 0.0011], ["N", 0.1649, 0.6637, 0.0134], ["N", 0.3304, 0.0031, 0.0121], ["N", 0.1692, 0.1673, 0.0105], ["N", 0.3263, 0.4994, 0.0133], ["N", 0.5016, 0.8338, 0.0142], ["N", 0.4999, 0.337, 0.0123], ["N", 0.6664, 0.669, 0.0131], ["N", 0.8321, 0.9971, 0.0135], ["N", 0.6693, 0.1704, 0.0144], ["N", 0.8323, 0.4996, 0.0146], ["N", 0.0017, 0.8348, 0.014], ["N", 0.0024, 0.3322, 0.0137], ["Ga", 0.1666, 0.6663, 0.0551], ["Ga", 0.3319, 0.001, 0.0546], ["Ga", 0.1679, 0.1673, 0.0539], ["Ga", 0.3313, 0.4996, 0.0552], ["Ga", 0.5005, 0.8328, 0.0557], ["Ga", 0.4995, 0.3332, 0.0547], ["Ga", 0.6666, 0.6674, 0.0553], ["Ga", 0.8328, 0.999, 0.0553], ["Ga", 0.6675, 0.1676, 0.0559], ["Ga", 0.8332, 0.4997, 0.056], ["Ga", 0.0009, 0.834, 0.0555], ["Ga", 0.0013, 0.3337, 0.0554], ["N", 0.0, 0.5, 0.0693], ["N", 0.1667, 0.8333, 0.0693], ["N", 0.0, 0.0, 0.0693], ["N", 0.1667, 0.3333, 0.0693], ["N", 0.3333, 0.6667, 0.0693], ["N", 0.3333, 0.1667, 0.0693], ["N", 0.5, 0.5, 0.0693], ["N", 0.6667, 0.8333, 0.0693], ["N", 0.5, 0.0, 0.0693], ["N", 0.6667, 0.3333, 0.0693], ["N", 0.8333, 0.6667, 0.0693], ["N", 0.8333, 0.1667, 0.0693], ["Ga", 0.0, 0.5, 0.1112], ["Ga", 0.1667, 0.8333, 0.1112], ["Ga", 0.0, 0.0, 0.1112], ["Ga", 0.1667, 0.3333, 0.1112], ["Ga", 0.3333, 0.6667, 0.1112], ["Ga", 0.3333, 0.1667, 0.1112], ["Ga", 0.5, 0.5, 0.1112], ["Ga", 0.6667, 0.8333, 0.1112], ["Ga", 0.5, 0.0, 0.1112], ["Ga", 0.6667, 0.3333, 0.1112], ["Ga", 0.8333, 0.6667, 0.1112], ["Ga", 0.8333, 0.1667, 0.1112], ["N", 0.1667, 0.6667, 0.1249], ["N", 0.3333, 1.0, 0.1249], ["N", 0.1667, 0.1667, 0.1249], ["N", 0.3333, 0.5, 0.1249], ["N", 0.5, 0.8333, 0.1249], ["N", 0.5, 0.3333, 0.1249], ["N", 0.6667, 0.6667, 0.1249], ["N", 0.8333, 1.0, 0.1249], ["N", 0.6667, 0.1667, 0.1249], ["N", 0.8333, 0.5, 0.1249], ["N", 0.0, 0.8333, 0.1249], ["N", 1.0, 0.3333, 0.1249], ["Ga", 0.1667, 0.6667, 0.1668], ["Ga", 0.3333, 1.0, 0.1668], ["Ga", 0.1667, 0.1667, 0.1668], ["Ga", 0.3333, 0.5, 0.1668], ["Ga", 0.5, 0.8333, 0.1668], ["Ga", 0.5, 0.3333, 0.1668], ["Ga", 0.6667, 0.6667, 0.1668], ["Ga", 0.8333, 1.0, 0.1668], ["Ga", 0.6667, 0.1667, 0.1668], ["Ga", 0.8333, 0.5, 0.1668], ["Ga", 0.0, 0.8333, 0.1668], ["Ga", 1.0, 0.3333, 0.1668], ["N", 0.0, 0.5, 0.1805], ["N", 0.1667, 0.8333, 0.1805], ["N", 0.0, 0.0, 0.1805], ["N", 0.1667, 0.3333, 0.1805], ["N", 0.3333, 0.6667, 0.1805], ["N", 0.3333, 0.1667, 0.1805], ["N", 0.5, 0.5, 0.1805], ["N", 0.6667, 0.8333, 0.1805], ["N", 0.5, 0.0, 0.1805], ["N", 0.6667, 0.3333, 0.1805], ["N", 0.8333, 0.6667, 0.1805], ["N", 0.8333, 0.1667, 0.1805], ["Ga", 0.0, 0.5, 0.2224], ["Ga", 0.1667, 0.8333, 0.2224], ["Ga", 0.0, 0.0, 0.2224], ["Ga", 0.1667, 0.3333, 0.2224], ["Ga", 0.3333, 0.6667, 0.2224], ["Ga", 0.3333, 0.1667, 0.2224], ["Ga", 0.5, 0.5, 0.2224], ["Ga", 0.6667, 0.8333, 0.2224], ["Ga", 0.5, 0.0, 0.2224], ["Ga", 0.6667, 0.3333, 0.2224], ["Ga", 0.8333, 0.6667, 0.2224], ["Ga", 0.8333, 0.1667, 0.2224], ["N", 0.1667, 0.6667, 0.2361], ["N", 0.3333, 1.0, 0.2361], ["N", 0.1667, 0.1667, 0.2361], ["N", 0.3333, 0.5, 0.2361], ["N", 0.5, 0.8333, 0.2361], ["N", 0.5, 0.3333, 0.2361], ["N", 0.6667, 0.6667, 0.2361], ["N", 0.8333, 1.0, 0.2361], ["N", 0.6667, 0.1667, 0.2361], ["N", 0.8333, 0.5, 0.2361], ["N", 0.0, 0.8333, 0.2361], ["N", 1.0, 0.3333, 0.2361], ["H", 0.3333, 1.0, 0.258], ["H", 0.1667, 0.1667, 0.258], ["H", 0.3333, 0.5, 0.258], ["H", 0.5, 0.8333, 0.258], ["H", 0.6667, 0.6667, 0.258], ["H", 0.6667, 0.1667, 0.258], ["H", 0.8333, 0.5, 0.258], ["H", 0.0, 0.8333, 0.258], ["H", 1.0, 0.3333, 0.258], ["O", 0.867, 0.4508, 0.9076], ["Hf", 0.5154, 0.88, 0.9362], ["La", 0.1637, 0.6975, 0.7563], ["O", 0.1332, 0.0826, 0.9022], ["Hf", 0.3631, 0.4355, 0.8686], ["O", 0.2017, 0.8965, 0.8692], ["O", 0.6967, 0.9612, 0.7559], ["O", 0.6368, 0.248, 0.8003], ["O", 0.1498, 0.8131, 0.6448], ["O", 0.4708, 0.4771, 0.6358], ["O", 0.1737, 0.7617, 0.8099], ["O", 0.3322, 0.0809, 0.8064], ["O", 0.1986, 0.4332, 0.8893], ["Hf", 0.3548, 0.9331, 0.8288], ["Hf", 0.4888, 0.2635, 0.8264], ["O", 0.6419, 0.9146, 0.8594], ["Hf", 0.0025, 0.344, 0.6663], ["O", 0.1846, 0.2386, 0.8057], ["Hf", 0.5958, 0.5316, 0.7676], ["La", 0.5518, 0.7433, 0.8274], ["O", 0.4708, 0.4048, 0.8002], ["Hf", 0.999, 0.6399, 0.938], ["O", 0.0871, 0.5983, 0.8645], ["O", 0.0332, 0.3627, 0.8349], ["O", 0.1953, 0.5412, 0.7845], ["O", 0.3873, 0.4267, 0.7475], ["O", 0.3463, 0.7542, 0.8475], ["Hf", 0.7152, 0.5328, 0.8795], ["O", 0.4993, 0.9338, 0.8022], ["O", 0.4748, 0.1007, 0.8525], ["Hf", 0.1644, 0.5795, 0.8258], ["Hf", 0.152, 0.0436, 0.7862], ["Hf", 0.4339, 0.1944, 0.7277], ["O", 0.6799, 0.6053, 0.9172], ["O", 0.6477, 0.3431, 0.6388], ["O", 0.95, 0.465, 0.9616], ["O", 0.2942, 0.2375, 0.6999], ["O", 0.0472, 0.9298, 0.8264], ["O", 0.9463, 0.5298, 0.8135], ["Hf", 0.0352, 0.1396, 0.9312], ["Hf", 0.2461, 0.3735, 0.7148], ["Hf", 0.5138, 0.1718, 0.6598], ["O", 0.5838, 0.8656, 0.6985], ["O", 0.4689, 0.5138, 0.9615], ["O", 0.3571, 0.7343, 0.7313], ["Hf", 0.2695, 0.7394, 0.8887], ["La", 0.3703, 0.1117, 0.8982], ["Hf", 0.9281, 0.135, 0.7409], ["O", 0.6573, 0.671, 0.7333], ["O", 0.9441, 0.2408, 0.9111], ["O", 0.1611, 0.3486, 0.6392], ["O", 0.8269, 0.5968, 0.6988], ["O", 0.382, 0.0478, 0.693], ["O", 0.5149, 0.0028, 0.9641], ["O", 0.5677, 0.5682, 0.8619], ["O", 0.5816, 0.3412, 0.9015], ["La", 0.786, 0.9726, 0.6689], ["La", 0.3602, 0.8233, 0.6829], ["O", 0.8475, 0.6696, 0.9622], ["O", 0.8528, 0.1732, 0.9622], ["Hf", 0.3073, 0.5206, 0.9329], ["O", 0.8465, 0.6501, 0.6423], ["O", 0.251, 0.1004, 0.7497], ["O", 0.373, 0.9076, 0.9124], ["O", 0.6847, 0.3992, 0.8454], ["La", 0.1554, 0.0169, 0.6757], ["O", 0.9769, 0.9825, 0.9593], ["Hf", 0.0066, 0.4125, 0.8845], ["La", 0.9028, 0.7716, 0.7343], ["Hf", 0.8112, 0.3332, 0.8257], ["Hf", 0.6349, 0.09, 0.7753], ["O", 0.3225, 0.5167, 0.8305], ["O", 0.017, 0.5083, 0.6401], ["O", 0.9953, 0.001, 0.6431], ["O", 0.1217, 0.3073, 0.7514], ["O", 0.9607, 0.7721, 0.9093], ["O", 0.5206, 0.0107, 0.6429], ["Hf", 0.951, 0.7209, 0.8127], ["La", 0.6313, 0.5243, 0.6722], ["O", 0.1909, 0.4907, 0.6868], ["O", 0.8197, 0.1721, 0.8033], ["O", 0.8063, 0.2332, 0.7422], ["O", 0.497, 0.6489, 0.7787], ["O", 0.6675, 0.7961, 0.6407], ["O", 0.3912, 0.4147, 0.9116], ["Hf", 0.9851, 0.1646, 0.8188], ["O", 0.1391, 0.7866, 0.961], ["O", 0.9137, 0.9729, 0.7156], ["O", 0.4998, 0.0812, 0.7473], ["O", 0.8182, 0.2512, 0.8645], ["O", 0.0512, 0.837, 0.7742], ["O", 0.9286, 0.5557, 0.7476], ["O", 0.0118, 0.2287, 0.6997], ["O", 0.362, 0.6889, 0.9601], ["Hf", 0.3342, 0.5178, 0.6547], ["O", 0.1426, 0.5922, 0.9182], ["O", 0.6027, 0.2983, 0.6955], ["O", 0.851, 0.1856, 0.6423], ["O", 0.8574, 0.9598, 0.9082], ["O", 0.4162, 0.6952, 0.9057], ["O", 0.3429, 0.1504, 0.6408], ["Hf", 0.2917, 0.4263, 0.7851], ["O", 0.3761, 0.2132, 0.9548], ["Hf", 0.5566, 0.7815, 0.7374], ["Hf", 0.9833, 0.6356, 0.6682], ["Hf", 0.7882, 0.272, 0.9374], ["O", 0.9684, 0.0573, 0.7789], ["O", 0.6656, 0.0736, 0.9155], ["Hf", 0.8103, 0.7939, 0.9354], ["O", 0.1622, 0.3293, 0.9551], ["O", 0.6119, 0.3799, 0.7459], ["O", 0.7755, 0.6575, 0.7893], ["O", 0.1056, 0.7779, 0.7004], ["O", 0.3482, 0.689, 0.6395], ["O", 0.9138, 0.4312, 0.6897], ["O", 0.8727, 0.7065, 0.8549], ["Hf", 0.7812, 0.0616, 0.8817], ["Hf", 0.5335, 0.3991, 0.939], ["O", 0.9446, 0.0642, 0.8556], ["Hf", 0.0239, 0.9109, 0.8723], ["Hf", 0.7925, 0.399, 0.7246], ["O", 0.3564, 0.2645, 0.8572], ["O", 0.4312, 0.5264, 0.6913], ["O", 0.6664, 0.832, 0.9571], ["O", 0.6664, 0.3337, 0.9596]]}, "definitions": "The barrier for holes is the channel's valence edge less the insulator's, and that for electrons is the insulator's conduction edge less the channel's. By our own rule, the glass's valence edge passes over one filled level for every 20 anions, which in oxides usually puts it 0.2 to 0.7 eV under the highest, and with nitrogen can put it further. Its conduction edge passes over up to as many empty levels that are spread over fewer than ten atoms.", "run_times": ["r²SCAN and HSE06 on the channel's crystal (4 atoms): 11 s on 16 vCPUs (Intel Xeon).", "melt, quench and vibrations of the glass with PET-MAD, 6 runs (87 atoms): 775 to 842 s each on 4 vCPUs (Intel Xeon).", "r²SCAN relaxation of the glass in the DFT code, 6 runs (87 atoms): 113 to 552 s each on 16 vCPUs (AMD EPYC, Intel Xeon).", "levels of the glass in the DFT code, once with HSE06 and twice with dielectric-dependent PBE0, 6 runs (87 atoms): 281 to 565 s each on 16 vCPUs (AMD EPYC).", "melt and quench of the insulator on the channel with PET-MAD, 10 runs (293 atoms): 813 to 1,729 s each on 16 vCPUs (AMD EPYC, Intel Xeon).", "r²SCAN relaxation of the stack in the DFT code, 10 runs (383 atoms): 530 to 1,262 s each on 16 vCPUs (AMD EPYC, Intel Xeon)."]}